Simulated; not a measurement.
{"formula": "BiInS3", "space_group": "P2_1/m", "property": "quasiparticle band gap", "method": {"name": "G₀W₀ from r²SCAN, without phonons or spin–orbit coupling, but for the values that name the coupling", "program": "dft", "known_error": "In our tests on nine simple compounds of Tl, Pb or Bi, G₀W₀ from r²SCAN was 0.3 eV too wide on average with spin–orbit coupling."}, "notes": ["For the gap with spin–orbit coupling, each band edge is moved as the coupling moves it in r²SCAN.", "The DFT code gives the quasiparticle levels, and our own scripts extrapolate them in plane waves and k-points and interpolate them onto a denser mesh of k-points.", "Coordinates of k are in the reciprocal axes of the conventional cell."], "caution": "The crystal's structure or ground state is in some doubt; see the notes after the results.", "values": {"band_gap_eV": 2.07, "gap_type": "indirect", "valence_top_at": "near k = (0.32, 0.17, −0.52)", "conduction_bottom_at": "near k = (0, 0, 0.33)", "least_direct_gap_eV": 2.29, "least_direct_gap_at": "zone-boundary point k = (0, 0, 0.5)", "numerical_error_eV": 0.06, "quasiparticle_weight_at_valence_top": 0.76, "quasiparticle_weight_at_conduction_bottom": 0.79, "gap_between_the_same_states_in_r²SCAN_eV": 1.61, "gap_between_the_same_states_with_bare_exchange_eV": 6.7, "band_gap_with_spin_orbit_eV": 1.56, "valence_top_with_spin_orbit_at": "near k = (0.15, 0.23, 0.46)", "conduction_bottom_with_spin_orbit_at": "zone-boundary point k = (0, 0, 0.5)", "least_direct_gap_with_spin_orbit_eV": 1.72}, "measured": ["Measured on InBiS3 (Pnma): band gap 1.3 eV (film, 500 nm, optical absorption)."], "structure": {"cell": {"a": 6.535, "b": 3.887, "c": 9.791, "beta": 92.66}, "sites": [["Bi", "2e", 0.1092, 0.25, 0.3512], ["In", "2e", 0.7436, 0.25, 0.9946], ["S", "2e", 0.0713, 0.25, 0.851], ["S", "2e", 0.4269, 0.25, 0.1474], ["S", "2e", 0.748, 0.25, 0.4799]], "relaxed_in": "r²SCAN+rVV10", "starting_structure": "a calculated one from the Materials Project"}, "ground_state": {"method": "r²SCAN+rVV10", "program": "dft", "energy_above_hull_meV_per_atom": 29, "band_gap_eV": 1.58, "band_gap_with_spin_orbit_eV": 1.08, "magnetic_order": "none"}, "notes_on_the_results": {"notes": ["G₀W₀ starts from r²SCAN without rVV10, whose gap on this structure is 1.60 eV.", "On 32 k-points, with the screening and the empty bands cut off at 100 eV, G₀W₀'s gap is an unconverged 1.97 eV. Extrapolating the mesh, from 16 and 32 points, changes that by +0.02 eV. Extrapolating the basis, by runs with harder PAW files and cutoffs of up to 260 eV on a coarser mesh, and by a remainder that is fitted to higher cutoffs in small cells, changes it by +0.08 eV. An edge lies between the mesh's points, where the correction is interpolated. The numerical error is about ±0.06 eV, mostly from the basis.", "The remaining notes are on the crystal's structure and ground state.", "The crystal lies 29 meV per atom above another structure of this formula, one built by analogy with a form of InSbS₃, in space group Pnma."]}, "run_times": {"this_property": ["G₀W₀@r²SCAN quasiparticle energies with their ground state, 4 runs (10 atoms): from 11 s (2 k-points, 610 bands, 100 eV screening cutoff) to 36 s (16 k-points, 610 bands, 100 eV screening cutoff) on 4 vCPUs (AMD EPYC), summing to 96 s.", "G₀W₀@r²SCAN quasiparticle energies with their ground state, 2 runs (10 atoms): 26 s (2 k-points, 2,427 bands, 260 eV screening cutoff) and 33 s (32 k-points, 610 bands, 100 eV screening cutoff) on 16 vCPUs (AMD EPYC).", "r²SCAN+rVV10 single point with band energies, 2 runs (10 atoms, 36 k-points): 7 s (bands at 3 k-points) and 8 s (bands at 10 k-points) on 4 vCPUs (AMD EPYC).", "r²SCAN single point, 2 runs (10 atoms): 7 s (36 k-points) and 39 s (150 k-points) on 4 vCPUs.", "r²SCAN single point with band energies (10 atoms, 36 k-points, bands at 102 k-points): 7 s on 16 vCPUs (Intel Xeon).", "r²SCAN single point with band energies, 3 runs (10 atoms, 36 k-points): from 11 s (bands at 35 k-points) to 15 s (bands at 46 k-points) on 4 vCPUs (Intel Xeon), summing to 40 s.", "r²SCAN+SOC single point with band energies (10 atoms, 36 k-points, with a search for the band edges over many further k-points): 9 s on 16 vCPUs (AMD EPYC).", "r²SCAN single point with band energies (10 atoms, 36 k-points, bands at 3 k-points): 6 s on 4 vCPUs (AMD EPYC).", "Together these used 34 vCPU-minutes."]}}